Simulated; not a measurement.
{"material": "amorphous Lu₀.₇Hf₀.₃O₁.₆₅ on GaN", "family": "amorphous insulators on GaN and silicon carbide", "design": {"channel": "GaN", "host": "Lu", "guest": "Hf", "share": 0.3, "nitrogen": 0}, "what": "band alignment of amorphous Lu₀.₇Hf₀.₃O₁.₆₅ on GaN(0001)", "method": "The line-up is the mean of 10 stacks in r²SCAN, and the insulator's edges are the median of 6 vibrating cells in dielectric-dependent PBE0. All were quenched with the learned potential PET-MAD. The channel's edges are HSE06's, with spin–orbit coupling. The code is our DFT code, but for the channel's lattice and spin–orbit shift and the permittivity, which are VASP's. The interfaces are abrupt, with no interlayer. A stack has a gap if r²SCAN gives it over 0.3 eV at its one k-point. The others are averaged in, and the barriers are unsound if they are the majority. The optical permittivity is from r²SCAN in VASP.", "check_against_measurements": {"summary": "Barriers for holes were compared with 18 photoemission values from three groups, mostly of simple oxides on GaN. A change of insulator within one group's values was 0.63 eV off, against 1.03 eV for predicting no change, but among the metal oxides alone it was hardly better than predicting no change. Barriers for electrons failed the same check (1.6 eV off, no better than no change), and oxynitrides, the interface's own dipole and the other properties are unchecked.", "properties": {"barrier for holes": {"bar": "missed, with an error in a change of 0.63 eV, where 0.5 was allowed and predicting no change gives 1.03", "least_change_taken_as_resolved": "0.65 eV"}}, "failed": {"barrier for electrons": "an error in a change of 1.63 eV, against a bar of 0.50 and 1.60 for predicting no change"}}, "known_limit": "Against 12 measured cases on GaN and SiC, ten of this method's conduction edges were within about 0.8 eV, as often high as low. MgO's was about 3 eV too low, and that of an oxide of Al and Ti 1.5 eV too high. So a change in the barrier for electrons between insulators was no better than predicting none.", "caveats": ["By our own rule, a cell is partly crystallised if its cations' strongest Bragg peak is over half a perfect crystal's. Glassy ones have 0.15 to 0.4 of it, and some lie between.", "The hybrid's gaps of these glasses can miss those of real films by about 2 eV either way. Silica's is 9.9 eV against a measured 8.9 (Afanas'ev and Stesmans, 2000), and MgO's barriers on GaN are 2.3 eV for holes and 0.1 for electrons, against a measured 1.2 and 2.8 (Supardan and colleagues, 2019)."], "percent_of_stacks_with_a_gap": 100.0, "channel_gap_ev": 3.154, "values": {"electron_barrier_ev": 1.396, "hole_barrier_ev": 1.243, "insulator_gap_ev": 5.794, "density_g_cm3": 9.169, "optical_permittivity": 3.79}, "standard_errors_of_sampling": {"electron_barrier_ev": 0.125, "hole_barrier_ev": 0.128, "insulator_gap_ev": 0.046, "density_g_cm3": 0.069, "optical_permittivity": 0.021}, "partly_crystallised_but_counted_with_the_rest": {"stacks": "4 of 10", "cells_of_the_glass": "2 of 6"}, "definitions": "The barrier for holes is the channel's valence edge less the insulator's, and that for electrons is the insulator's conduction edge less the channel's. By our own rule, the glass's valence edge passes over one filled level for every 20 anions, which in oxides usually puts it 0.2 to 0.7 eV under the highest, and with nitrogen can put it further. Its conduction edge passes over up to as many empty levels that are spread over fewer than ten atoms.", "run_times": ["r²SCAN and HSE06 on the channel's crystal in our DFT code (4 atoms): 11 s on 16 vCPUs (Intel Xeon).", "melt, quench and vibrations of the glass with PET-MAD, 6 runs (98 atoms): 1,496 to 2,487 s each on 4 vCPUs (AMD EPYC, Intel Xeon).", "r²SCAN relaxation of the glass in our DFT code, 6 runs (98 atoms): 164 to 827 s each on 16 vCPUs (AMD EPYC, Intel Xeon).", "levels of the glass in our DFT code, once with HSE06 and twice with dielectric-dependent PBE0, 6 runs (98 atoms): 479 to 1,295 s each on 16 vCPUs (AMD EPYC, Intel Xeon).", "melt and quench of the insulator on the channel with PET-MAD, 10 runs (283 atoms): 950 to 2,119 s each on 16 vCPUs (AMD EPYC, Intel Xeon).", "r²SCAN relaxation of the stack in our DFT code, 10 runs (373 atoms): 383 to 967 s each on 16 vCPUs (AMD EPYC, Intel Xeon)."]}